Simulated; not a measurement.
{"fragment": "Al(CH3)2", "formula": "AlC2H6", "covered_by": "tmm*, 2 in the cell, or 1.9 a nm²", "abbreviations": {"tmm": "trimethylenemethane, C4H6"}, "face": "RuAl(100)", "about": "Part of a network of reactions for the thermal atomic layer deposition of RuAl on itself. The slab was cut from the crystal at rev-vdW-DF2's lattice (a = 2.993 Å), and is 8.8 Å thick, with its lowest 57% of atoms held and Al outermost. In rev-vdW-DF2 it had the lowest surface energy of 8 endings of 5 low-index faces that aren't polar, each in its smallest cell, at chemical potentials midway between those of the film's equilibria with its two neighbouring solids. In rev-vdW-DF2's tests of this slab with Cl, CO and an adatom, a finer k-mesh than the energies' moved an energy of adsorption by up to 0.02 eV (0.9%), a wider cell (where the site was the same) by 0.02 eV (0.9%), and more held layers by 0.02 eV (1.2%), where the percentages are of those energies' mean size.", "method": "Plane-wave PAW DFT in our DFT code. rev-vdW-DF2 made the structures and vibrations, from starts that learned potentials proposed, and r²SCAN+rVV10, optB88-vdW and RPBE are single points on those structures. optB88-vdW is close kin to rev-vdW-DF2, so their agreement shows little. RPBE has no dispersion, so it binds large fragments too weakly, to the slab and to each other. A star marks what is adsorbed. Energies are electronic, with no zero-point energy unless they say so. PET-MAD ran with D3 dispersion. The slab is Al48Ru36, with its lowest 48 atoms held, in a cell of 1.07 nm² by 25 Å, with a dipole correction. Its k-mesh is 2×2 shifted for structures and 3×3 for energies, which are extrapolated from a Gaussian smearing of 0.2 eV. Each energy had a search for lower electronic states. rev-vdW-DF2's also tested for a magnet, and the other methods have spin only where it found one. In a bond or a structure the slab's atoms are marked (s) and the layer's (l), and z is from the slab's highest atom under the layer alone. Atoms count as bonded within 1.22 times the sum of their covalent radii plus 0.1 Å, and hollows of different stacking aren't told apart. Wavenumbers are with the slab held still, so by the reduced mass the stretch of a bond to one of its atoms is too low, by up to about half where that atom is much the lighter. The layer is held still too, so the stretch of a heavy atom's bond to one of its light atoms can be several times too low. The layer's copies are spectators, and whatever the equation names is added to them. Every structure has that same count, which stay whole on the slab but are arranged anew, and its energy is taken against the layer alone, as its own search arranged it, which needn't be the lowest way. What is added can squeeze the spectators into the rest of a small cell, which can cost more than on a wide face at this coverage. Only a metal atom that is added, bare or in a complex, may bond to spectators, and not if one of its ligands is their like. Any other bond to one counts as another species, and so as another step. Whether such a layer would form, or last at a process's temperature, isn't tested here.", "the_layer_alone_in_rev-vdW-DF2": {"copies_by_their_bonds": {"C to 1 Al (×3)": 2}}, "known_errors": ["Against 9 binding energies of H, O and small molecules on Ru, Rh and Ir, derived from measurements, the mean absolute error was 0.33 eV (29% of the mean size) in rev-vdW-DF2, 0.49 (43%) in r²SCAN+rVV10, 0.33 (29%) in optB88-vdW and 0.29 (25%) in RPBE. In rev-vdW-DF2, all of them were too strong. RPBE's error is mostly that of NH₃ and two alkanes, which it binds too weakly or not at all. In rev-vdW-DF2, 7 differences between them of over 0.2 eV (0.61 on average) were 25% off, and 100% had the right sign. So rev-vdW-DF2 missed our pass mark (0.2 eV and 25%, with differences under 50% off and 85% right in sign). Trends between faces are barely tested. No measured case had a halogen, a precursor or a large ligand, or was on Mo or a compound.", "In all 26 whole reactions that were checked against tabulated enthalpies (of metal halides, carbonyls and RuO₄), all four methods put the way from the gaseous precursor to the film too far uphill, by a mean 1.6 to 1.9 eV a molecule (47% to 57% of the mean size). Their spread doesn't show this error, and how it's shared among the steps is unknown.", "That check is of clean faces. Among spectators only two values were checked, water's binding among O on Ru and CO's barrier to burning among O on Rh (with 0.44 of a layer, against the measured 0.5), and the mean absolute error was 0.18 eV (20% of the mean size) in rev-vdW-DF2, 0.33 (37%) in r²SCAN+rVV10, 0.18 (21%) in optB88-vdW and 0.27 (30%) in RPBE. These are too few for a pass.", "A lower arrangement may exist. A fragment that is no step's reactant has seldom had such a start.", "Of 161 random states and tops on covered faces, a search twice as long from another seed found one lower by over 0.1 eV for 29 (18%), by 1.12 eV at most, and only a higher one for 25. It found one for 1 of the 2 that had none.", "In 14 random cases with no spin in the narrower cells, VASP's r²SCAN+rVV10 gave the saddles' heights over their two ends within 0.008 eV of this program's on average (1.0% of their mean size), and 0.04 eV at worst."], "search": "The learned potential PET-MAD relaxed 68 starts, and then 32 changes to the lowest. Another learned potential relaxed the lowest again. DFT relaxed 5 of the proposed structures.", "reaction": "Al(solid) + 2 CH4(g) → Al(CH3)2* + H2(g)", "its_energy_eV": {"covered": {"rev-vdW-DF2": 0.75, "r²SCAN+rVV10": 0.73, "optB88-vdW": 0.58, "RPBE": 1.74, "range": "1.16 eV, 122% of their mean size (0.17 eV without RPBE)", "signs": "agree"}, "clean": {"rev-vdW-DF2": 0.85, "r²SCAN+rVV10": 0.88, "optB88-vdW": 0.69, "RPBE": 1.46}}, "rise_from_the_clean_face_eV": {"rev-vdW-DF2": -0.09, "r²SCAN+rVV10": -0.15, "optB88-vdW": -0.12, "RPBE": 0.29, "range": "0.44 eV, 271% of their mean size (0.06 eV without RPBE)", "signs": "differ, but only by RPBE's"}, "in_rev-vdW-DF2": {"bonded": "Al to 4 Al and 1 Ru; C to 1 Al", "bonded_on_the_clean_face": "Al to 4 Al and 1 Ru; C to 1 Al", "bonds_to_the_slab_Å": {"Al1–Ru(s)": [2.47], "Al1–Al(s)": [2.55, 2.71, 2.98, 3.06], "C6–Al(s)": [2.32]}, "own_bonds_Å": {"Al1–C2": 1.99, "C2–H3": 1.1, "C2–H4": 1.1, "C2–H5": 1.1, "Al1–C6": 2.1, "C6–H7": 1.1, "C6–H8": 1.11, "C6–H9": 1.1}, "bader_charge_e": 0.4, "bader_charges_e": {"Al1": 1.95, "C2": -0.69, "H3": -0.0, "H4": -0.01, "H5": -0.01, "C6": -0.84, "H7": 0.01, "H8": 0.01, "H9": -0.02}, "work_function_eV": {"the_layer_alone": 3.76, "with_it": 3.71}, "wavenumbers_cm-1": "61 128 154 168 182 199 225 256 317 459 532 587 613 629 702 1169 1197 1369 1388 1399 1408 2910 2921 2951 2984 3013 3029", "to_the_nearest_spectators_Å": ["Al1–H(l) 2.89", "Al1–C(l) 3.47"], "structure_Å": "Al1 0.00 0.00 1.47; C2 0.89 0.79 3.07; H3 0.20 0.83 3.93; H4 1.29 1.80 2.91; H5 1.72 0.13 3.35; C6 -0.09 -1.97 2.22; H7 0.79 -2.00 2.87; H8 -0.97 -1.77 2.86; H9 -0.26 -3.00 1.87; Ru(s) -0.35 0.31 -0.95; Al(s) 0.10 -2.01 -0.10; Al(s) -0.76 2.59 0.04; Al(s) 1.95 0.76 -0.25; Al(s) -2.62 -0.11 0.06; H(l) -2.55 -0.47 2.75; C(l) -0.90 3.30 2.07"}, "run_times": ["a search for a fragment's layers with the learned potential PET-MAD (144 atoms): 2,945 s on 16 vCPUs (AMD EPYC).", "anneals by molecular dynamics, and relaxations with a learned potential, and not DFT (104 atoms): 141 s on one shared H100.", "relaxations with a learned potential, and not DFT, 2 runs (104 to 113 atoms): 1 s each on one shared H100.", "rev-vdW-DF2 relaxation of a slab in our DFT code, 10 runs (104 to 113 atoms): 65 to 383 s each on 16 vCPUs (AMD EPYC, Intel Xeon).", "rev-vdW-DF2 single point on a slab in our DFT code, with a search for lower electronic states, 4 runs (104 to 113 atoms): 25 to 391 s each on 16 vCPUs (AMD EPYC).", "a search for a fragment's poses with the learned potential PET-MAD (93 atoms): 496 s on 16 vCPUs (AMD EPYC).", "a search for a fragment's poses among spectators with the learned potential PET-MAD (113 atoms): 598 s on 16 vCPUs (Intel Xeon).", "r²SCAN+rVV10 single point on a slab in our DFT code, with a search for lower electronic states, 2 runs (104 to 113 atoms): 115 to 363 s each on 16 vCPUs (AMD EPYC, Intel Xeon).", "optB88-vdW single point on a slab in our DFT code, with a search for lower electronic states, 2 runs (104 to 113 atoms): 55 to 67 s each on 16 vCPUs (AMD EPYC, Intel Xeon).", "RPBE single point on a slab in our DFT code, with a search for lower electronic states, 2 runs (104 to 113 atoms): 59 to 77 s each on 16 vCPUs (AMD EPYC, Intel Xeon).", "rev-vdW-DF2 force constants of an adsorbate by finite differences in our DFT code, 2 runs (113 atoms): 283 to 373 s each on 16 vCPUs (AMD EPYC)."]}